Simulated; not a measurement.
{"formula": "Ag3SnSb", "space_group": "P2_1/m", "property": "orbital make-up of the electronic states", "method": {"name": "r²SCAN, with Löwdin's projections of the states", "program": "our DFT code", "known_error": "In our tests on 61 crystals, our DFT code and VASP agreed within 0.05 eV on a centre and 1 point on a share nine times in ten, but another choice of orbitals often changes a share by 10 to 60% of itself, and typically moves a centre by 0.1 eV, or by 0.3 for an early metal's d and 0.7 for a metal's p."}, "notes": ["Our DFT code projects the states on free atoms' orbitals, made orthogonal by Löwdin's method, and our own script averages over energy, so counts and shares are approximate.", "A shell's centre is the mean energy of the middle 80% of its filled states, over all its element's atoms, and its marks are the means around their 10% and 90% points. Its count includes its share of the bonds, so a formally empty shell has one too.", "Energies are from the Fermi level, and states are counted down to −12 eV, or −17 for Sn 5s, Sn 5p, Sb 5s and Sb 5p. A shell may have gaps between its marks, so its centre is a mean and needn't be a level. Weight in a distant band can pull a mark far out, and the centre too.", "Densities of states are of both spins, and are converged to about 5%, except beside narrow peaks and in dips. Those at the Fermi level are averaged over about 0.1 eV, so beside a steep edge they take in its tail.", "The rest of the states lies in shells that aren't named, such as most elements' outer s, or in no orbital, as between the atoms. Most metals' empty p shells aren't projected on, so their neighbours' counts and shares take in part of that weight.", "These states are calculated without spin–orbit coupling, which would split Sb 5p and Sn 5p."], "values": {"filled_shells": {"Ag 4d": {"electrons_per_atom": 9.8, "centre_eV": -5.19, "lower_mark_eV": -6.2, "upper_mark_eV": -4.0}, "Sn 5s": {"electrons_per_atom": 1.7, "centre_eV": -7.22, "lower_mark_eV": -9.8, "upper_mark_eV": -1.7}, "Sn 5p": {"electrons_per_atom": 2.9, "centre_eV": -3.37, "lower_mark_eV": -6.9, "upper_mark_eV": -0.6}, "Sb 5s": {"electrons_per_atom": 1.9, "centre_eV": -9.3, "lower_mark_eV": -10.8, "upper_mark_eV": -3.1}, "Sb 5p": {"electrons_per_atom": 3.6, "centre_eV": -3.03, "lower_mark_eV": -6.1, "upper_mark_eV": -0.6}}, "states_at_the_fermi_level_per_eV_per_atom": 0.36, "mean_states_per_eV_per_atom_in_ranges_from_the_fermi_level": {"−1.5 to 0 eV": 0.36, "−0.3 to 0 eV": 0.35, "0 to 0.3 eV": 0.36, "0 to 1.5 eV": 0.36}, "shares_at_the_fermi_level_percent": {"Sb 5p": 38, "Sn 5p": 26, "Ag 4d": 11, "Sn 5s": 6, "Sb 5s": 2, "the rest": 17}, "states_at_the_fermi_level_per_eV_per_atom_of_its_element": {"Ag 4d": 0.064, "Sn 5s": 0.11, "Sn 5p": 0.48, "Sb 5s": 0.04, "Sb 5p": 0.68}}, "structure": {"cell": {"a": 5.896, "b": 4.34, "c": 8.555, "beta": 100.59}, "sites": [["Ag", "2e", 0.0456, 0.25, 0.223], ["Ag", "2e", 0.1458, 0.25, 0.5827], ["Ag", "2e", 0.563, 0.25, 0.2386], ["Sn", "2e", 0.6628, 0.25, 0.6068], ["Sb", "2e", 0.2445, 0.25, 0.9427]], "relaxed_in": "r²SCAN", "starting_structure": "a calculated one from the Alexandria database"}, "ground_state": {"method": "r²SCAN", "program": "our DFT code", "energy_above_hull_meV_per_atom": 114, "magnetic_order": "none"}, "notes_on_the_results": {"notes": ["Within 1.5 eV of the Fermi level the density of states, per eV and atom and averaged over about 0.1 eV, is highest (0.45) at +1.10 eV. Within 1.5 eV of the Fermi level it is lowest (0.31) at −0.70 eV."]}, "run_times": {"this_property": ["Our DFT code, r²SCAN single point with density of states (10 atoms, 240 k-points, 1,440-point k-mesh for the density of states): 1.7 min on 16 vCPUs (Intel Xeon)."]}}